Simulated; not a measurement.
{"formula": "Ba3V2O8", "space_group": "R-3m", "property": "the electronic and static permittivities, Born charges and optical vibrations at Γ", "method": {"name": "the dielectric response, starting from the crystal as relaxed in RPBE", "program": "our DFT code", "run_in": "RPBE", "as_run": ["Our DFT code calculated the response to a field and the vibrations at Γ by perturbation theory in RPBE, for the relaxed crystal."], "by_quantity": ["birefringence: RPBE, of the electrons alone, at long wavelengths; in size", "refractive index: RPBE, of the electrons alone, at long wavelengths"], "in_general": "Perturbation theory gives the electronic permittivity and, except in most magnets, the Born charges. Where it can't take the ground state's functional, another stands in. Harmonic vibrations give the ions' part. Against measurements, r²SCAN's electronic permittivity was typically 5% off (HSE06's 2%), at worst 31% high or 66% low, and the top frequency 3%. Across 120 crystals, r²SCAN's static permittivity was typically 4% off below 20, and 21% above. Our DFT code gives the electrons' response and force constants. A repeat uses VASP. Our own scripts take slopes where runs give only forces or Berry phases, impose symmetry and sum rules, find the modes, and apply Gonze and Lee's formulas."}, "notes": ["Our DFT code calculated the response to a field and the vibrations at Γ by perturbation theory in RPBE, for the relaxed crystal."], "values": {"electronic_permittivity": 3.73, "static_permittivity": 31.2, "refractive_index": 1.931, "birefringence": 0.008, "lowest_optical_vibration_at_Γ_in_cm⁻¹": 33, "highest_vibration_at_Γ_without_the_longitudinal_shift_in_cm⁻¹": 827, "highest_vibration_at_Γ_with_the_longitudinal_shift_in_cm⁻¹": 888}, "structure": {"cell": {"a": 5.96, "c": 21.672}, "sites": [["Ba", "3a", 0, 0, 0], ["Ba", "6c", 0, 0, 0.2065], ["V", "6c", 0, 0, 0.4068], ["O", "6c", 0, 0, 0.3277], ["O", "18h", 0.1591, 0.8409, 0.5667]], "relaxed_in": "RPBE", "starting_structure": "a measured one from the Crystallography Open Database"}, "notes_on_the_results": {"notes": ["Electronic permittivity ε∞, with the ions held: 3.72 in the plane of a and b and 3.75 along c, with a mean of 3.73. Well below the gap and above the vibrations, the mean gives a refractive index of 1.931, and the birefringence is 0.008, with the higher index for a field along c.", "Born charges in e, as means over directions: Ba1 +2.78 (principal values +2.42, +2.95 and +2.95), Ba2 +3.06 (principal values +2.83, +2.83 and +3.53), V +3.21, O1 −1.78 (principal values −3.51, −0.92 and −0.92), O2 −1.96 (principal values −3.31, −1.29 and −1.28).", "Static permittivity, with the ions free and the cell held: 40.0 in the plane of a and b and 13.6 along c, with a mean of 31.2. Of the 27.5 that the ions add to the mean, 14.2 comes from the vibration at 68 cm⁻¹ (kinetic energy 48% Ba, 37% O and 16% V), 8.50 from that at 33 cm⁻¹ (73% Ba and 25% O) and 2.90 from that at 127 cm⁻¹ (36% Ba, 35% O and 28% V). The polar vibrations' mean frequency, weighted by what each adds and taken over inverse squares, is 49 cm⁻¹.", "Optical vibrations at Γ, without the longitudinal shift, run from 33 to 827 cm⁻¹, and number 36. The lowest one's kinetic energy is 73% Ba and 25% O, and the highest one's 90% O. With the field that a long polar wave brings, the highest frequency in any direction is 888 cm⁻¹, and that vibration's kinetic energy is 73% O and 26% V."]}, "run_times": {"this_calculation": ["Our DFT code, RPBE DFPT Γ-point phonons, permittivity and Born charges with their ground state (13 atoms, 50 k-points, further k-points of its own for the field's response): 36 s on 16 vCPUs (Intel Xeon)."]}}